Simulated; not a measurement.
{"formula": "C28H18Cl6Cu2N2O16", "space_group": "P-1", "property": "Bader charges", "method": {"name": "r²SCAN+rVV10, with Bader's analysis of the density", "program": "our DFT code", "known_error": "In our tests on over 100 crystals, our DFT code's and VASP's mean charges of an element differed by 0.01 e in the median, and by about 0.3 e at most, in perchlorates, where our DFT code's match a calculation with all the electrons."}, "notes": ["Sites are numbered by element in the order of the structure's list, and are given only where an element's atoms differ by 0.05 e or more.", "A Bader charge is not an oxidation state: in a salt it's usually smaller, and in an alloy it also counts how the atoms share the space.", "Our own script averages the atoms' charges, and gives any maximum of the density on a bond between two like atoms of a non-metal or metalloid to those atoms.", "The remaining notes are on the crystal's structure and ground state.", "r²SCAN binds monovalent Cu in oxides too weakly against divalent Cu and the metal, by about 0.1 eV for each Cu atom in our test against measurement. So it makes Cu₂O unstable against CuO and Cu, though the real one is stable. r²SCAN binds monovalent Cu in halides too weakly against divalent Cu and the metal, by 0.3 to 0.5 eV for each Cu atom in our tests against measurement. So it makes the real CuCl, CuBr and CuI unstable, and halides with less Cu too stable.", "Without a U, the gap in r²SCAN+rVV10 of a compound with moments on an open d shell can be several times too narrow.", "r²SCAN+rVV10 can choose the wrong magnetic order, or give one to a crystal that really has none."], "structure": {"cell": {"a": 9.322, "b": 9.246, "c": 10.109, "alpha": 79.62, "beta": 91.81, "gamma": 65.71}, "sites": [["N", "2i", 0.1208, 0.3052, 0.3868], ["H", "2i", 0.0098, 0.4206, 0.8828], ["H", "2i", 0.0066, 0.3962, 0.3595], ["H", "2i", 0.0527, 0.2451, 0.5736], ["H", "2i", 0.1232, 0.5018, 0.9124], ["H", "2i", 0.1973, 0.3546, 0.2017], ["H", "2i", 0.2168, 0.5369, 0.4993], ["H", "2i", 0.263, 0.4124, 0.6384], ["H", "2i", 0.3148, 0.0207, 0.6592], ["H", "2i", 0.4668, 0.1407, 0.2707], ["Cu", "2i", 0.2985, 0.1778, 0.9246], ["C", "2i", 0.0201, 0.0061, 0.1425], ["C", "2i", 0.0881, 0.0476, 0.9039], ["C", "2i", 0.1092, 0.054, 0.0512], ["C", "2i", 0.1497, 0.2146, 0.5123], ["C", "2i", 0.2314, 0.2778, 0.3018], ["C", "2i", 0.2533, 0.6443, 0.0815], ["C", "2i", 0.2728, 0.6483, 0.2336], ["C", "2i", 0.2974, 0.091, 0.558], ["C", "2i", 0.3504, 0.6883, 0.9945], ["C", "2i", 0.3873, 0.6988, 0.2785], ["C", "2i", 0.382, 0.1574, 0.3434], ["C", "2i", 0.419, 0.0628, 0.4749], ["C", "2i", 0.4606, 0.737, 0.0432], ["C", "2i", 0.4791, 0.7425, 0.1902], ["O", "2i", 0.1081, 0.4288, 0.8604], ["O", "2i", 0.1504, 0.6023, 0.0439], ["O", "2i", 0.1848, 0.5164, 0.5888], ["O", "2i", 0.1734, 0.0949, 0.8294], ["O", "2i", 0.1874, 0.6059, 0.3065], ["O", "2i", 0.2123, 0.1026, 0.0816], ["O", "2i", 0.4142, 0.2125, 0.7762], ["O", "2i", 0.4485, 0.2206, 0.0296], ["Cl", "2i", 0.0412, 0.0137, 0.31], ["Cl", "2i", 0.3345, 0.6768, 0.8264], ["Cl", "2i", 0.4108, 0.7056, 0.4466]], "relaxed_in": "r²SCAN+rVV10", "starting_structure": "a measured one from the Crystallography Open Database"}, "values": {"mean_charges_e": {"N": -1.37, "H": 0.4, "Cu": 1.26, "C": 0.47, "O": -1.19, "Cl": -0.21}, "charges_of_unlike_sites_e": {"H1": 0.63, "H2": 0.56, "H3": 0.16, "H4": 0.63, "H5": 0.14, "H6": 0.62, "H7": 0.61, "H8": 0.13, "H9": 0.12, "C1": 0.11, "C2": 0.85, "C3": 0.85, "C4": 0.5, "C5": 0.53, "C6": 0.92, "C7": 0.98, "C8": 0.04, "C9": 0.07, "C10": 0.09, "C11": 0.04, "C12": 0.02, "C13": 0.82, "C14": 0.8, "O1": -1.24, "O2": -1.22, "O3": -1.23, "O4": -1.15, "O5": -1.18, "O6": -1.16, "O7": -1.17, "O8": -1.16}, "mean_basin_volumes_Å3": {"N": 12.8, "H": 3.4, "Cu": 10.6, "C": 8.4, "O": 16.0, "Cl": 28.7}}, "ground_state": {"method": "r²SCAN+rVV10", "program": "our DFT code", "energy_above_hull_meV_per_atom": 271, "magnetic_order": "antiferromagnetic"}, "notes_on_the_results": {"notes": ["The remaining notes are on the crystal's structure and ground state.", "Its volume ends 6% smaller than in the measured structure from which it began. The calculation leaves out thermal and zero-point expansion."]}, "run_times": {"this_property": ["Our DFT code, r²SCAN+rVV10 single point with Bader charges (72 atoms, 48 k-points, spin-polarised): 6.6 min on 16 vCPUs (Intel Xeon)."]}}